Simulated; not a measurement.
{"formula": "KZnP", "space_group": "P6_3/mmc", "property": "band gap", "method": {"name": "HSE06, without phonons or spin–orbit coupling, but for the values that name the coupling", "program": "dft", "known_error": "In our tests on 150 semiconductors to which it gave 1 to 4 eV, HSE06 missed the measured gap by 0.3 eV on average, and was up to about 1 eV too narrow in ionic ones."}, "structure": {"cell": {"a": 4.061, "c": 10.148}, "sites": [["K", "2a", 0, 0, 0], ["Zn", "2c", "1/3", "2/3", 0.25], ["P", "2d", "1/3", "2/3", 0.75]], "relaxed_in": "r²SCAN", "starting_structure": "a measured one from the Crystallography Open Database"}, "values": {"band_gap_eV": 1.67, "gap_type": "direct", "valence_top_at": "Γ", "conduction_bottom_at": "Γ", "least_direct_gap_eV": 1.67, "band_gap_with_spin_orbit_eV": 1.65}, "ground_state": {"method": "r²SCAN", "program": "dft", "energy_above_hull_meV_per_atom": 0, "band_gap_eV": 1.35, "magnetic_order": "none"}, "notes_on_the_results": {"notes": ["The gap with spin–orbit coupling is HSE06's, less the 0.02 eV that the coupling takes from the gap in r²SCAN on this structure."]}, "run_times": {"this_property": ["HSE06 single point with band energies (6 atoms, 147 k-points, bands at 4 k-points): 15 s on 16 vCPUs (AMD EPYC).", "r²SCAN+SOC single point with band energies (6 atoms, 108 k-points, with a search for the band edges over many further k-points): 5 s on 16 vCPUs (AMD EPYC).", "Together these used 5.3 vCPU-minutes.", "Of these, the runs added for a study of the band edges with spin–orbit coupling (methods run: r²SCAN+SOC) used 80 vCPU-seconds.", "A calculation may also rest on runs that weren't added for it."]}}